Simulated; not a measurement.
{"formula": "DyNiSi2", "space_group": "Cmcm", "property": "electric field gradients and quadrupole couplings", "method": {"name": "r²SCAN", "program": "our DFT code", "known_error": "In our tests on 74 crystals, 83 quadrupole couplings of various elements lay typically 10% from the measured ones, and within 25% four times in five, though small ones can be far off."}, "notes": ["The gradients are for atoms at rest. Vzz is the tensor's principal value of largest size. A coupling is the size of eQVzz/h, for the isotope's tabulated quadrupole moment Q (Stone, IAEA, INDC(NDS)-0833, 2021). A site's number counts its element's sites in the structure's order.", "The gradient at Ni is less sure than the known error says. In our repeats of gradients over 0.3 × 10²¹ V/m² that passed our other checks, our DFT code's and VASP's sizes differed by over a quarter at 17 of 48 sites of Ni and 12 of 44 of Ir, against 4% of all others.", "In our tests on five metals of lanthanides with 4f in the core, each relaxed in both codes, our DFT code's and VASP's gradients at atoms other than the lanthanide and Pt differed by up to a quarter, and small ones and their asymmetries by more.", "Any hyperfine field from the 4f moments of Dy is left out.", "The remaining notes are on the crystal's structure and ground state.", "Dy is calculated as trivalent, with its 4f electrons held in the core, so their moment and levels are left out. Its PAW file is pslibrary's, regenerated with an added f projector that was set by agreement with VASP."], "caution": "Some of these results are doubtful; see the notes after them.", "values": {"sites": {"Dy": {"Vzz_1e21_V_per_m2": null}, "Ni": {"Vzz_1e21_V_per_m2": -0.5, "asymmetry": 0.43, "Vzz_axis": "along c", "isotope": "61Ni", "quadrupole_coupling_size_MHz": 1.95, "highest_NQR_line_MHz": 1.01}, "Si1": {"Vzz_1e21_V_per_m2": 2.21, "asymmetry": 0.71}, "Si2": {"Vzz_1e21_V_per_m2": -3.6, "asymmetry": 0.15}}}, "structure": {"cell": {"a": 3.974, "b": 16.316, "c": 3.954}, "sites": [["Dy", "4c", 0, 0.1063, 0.25], ["Ni", "4c", 0, 0.3221, 0.25], ["Si", "4c", 0, 0.4598, 0.25], ["Si", "4c", 0, 0.7497, 0.25]], "relaxed_in": "r²SCAN", "starting_structure": "a calculated one from the Materials Project"}, "ground_state": {"method": "r²SCAN", "program": "our DFT code", "energy_above_hull_meV_per_atom": 0, "magnetic_order_without_4f_moments": "none"}, "notes_on_the_results": {"notes": ["In 10²¹ V/m², Vzz comes out as +7.22 (asymmetry 0.24) at Dy. That isn't given as a value, since the 4f electrons are frozen as a round shell, which leaves out their own gradient.", "At Ni, a coarser mesh of k-points changes the gradient by 14%.", "By Löwdin's projections, Ni's d orbitals hold 8.89 electrons, and dxy + dx²−y² − (dxz + dyz)/2 − dz² is −0.01, with z along the axis of Vzz. These counts move charge from anions to cations, so they compare only between sites with like neighbours, and to about 0.03 electron. A positive imbalance makes Vzz more positive, but uneven p orbitals, which aren't counted, often outweigh it.", "At Si1 and Si2, a coarser mesh of k-points may change the gradient by up to a quarter, or by 0.04 × 10²¹ V/m² where it is small."]}, "run_times": {"this_property": ["Our DFT code, r²SCAN single point with electric field gradients, 2 runs (8 atoms): 16 s (3,264 k-points) and 16 s (1,408 k-points) on 16 vCPUs (AMD EPYC).", "Our DFT code, r²SCAN single point (8 atoms, 720 k-points): 19 s on 4 vCPUs (AMD EPYC).", "Together these used 9.8 vCPU-minutes."]}}